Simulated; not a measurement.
{"formula": "Sr2VMoO6", "space_group": "Cmmm", "property": "a calculation that gave no result", "of": {"calculation": "the spins' linear response", "settings": {"transition": "Curie", "functional": "r2SCAN"}}, "method": {"name": "the spins' linear response, for the crystal as relaxed in r²SCAN+U (U = 1 eV on V and 2.7 eV on Mo)", "program": "our DFT code"}, "notes": ["The remaining notes are on the crystal's structure and ground state.", "In r²SCAN+U, our DFT code puts Mo₂O₃, of which our lists have no measured sample, 0.2 eV per Mo below a mixture of Mo and MoO₂, with the metal at its fitted energy. VASP, whose U acts on other orbitals, puts it 0.1 eV above. So the energy of a reaction in which trivalent Mo changes its valence is unsure by a few tenths of an eV per Mo, which can bear on the energy above the hull.", "The gap in r²SCAN+U may be too narrow, but a U on Mo or W can also open a gap in a crystal that is really a metal.", "r²SCAN+U can choose the wrong magnetic order, or give one to a crystal that really has none.", "A U can give moments to a compound with one d electron that really has none, as it does the metal SrVO₃, and VO₂, whose ions really pair.", "With a U, an order of the d orbitals can distort a crystal far more than it really does."], "caution": "The crystal's structure or ground state is in some doubt; see the notes after the results.", "structure": {"cell": {"a": 7.825, "b": 7.863, "c": 7.92}, "sites": [["Sr", "8m", 0.25, 0.25, 0.2505], ["V", "2a", 0, 0, 0], ["V", "2d", 0, 0, 0.5], ["Mo", "2b", 0.5, 0, 0], ["Mo", "2c", 0.5, 0, 0.5], ["O", "4g", 0.2371, 0, 0], ["O", "4h", 0.2475, 0, 0.5], ["O", "4i", 0, 0.2484, 0], ["O", "4j", 0, 0.2484, 0.5], ["O", "4k", 0, 0, 0.2566], ["O", "4l", 0, 0.5, 0.2461]], "relaxed_in": "r²SCAN+U (U = 1 eV on V and 2.7 eV on Mo)", "starting_structure": "a calculated one from the Materials Project"}, "ground_state": {"method": "r²SCAN+U", "program": "our DFT code", "energy_above_hull_meV_per_atom": 16, "magnetic_order": "ferrimagnetic", "kind_of_order_is_decided_in_this_method": false}, "notes_on_the_results": {"notes": ["The calculation in r²SCAN gave no ordering temperature. The response leaves out the U with which the crystal was relaxed. The response couldn't be completed, as happens where a moment dies on the finer mesh or the state is unstable, so there are no values.", "The remaining notes are on the crystal's structure and ground state.", "The crystal's structure is within 0.1 Å of space group P4/mmm.", "The crystal's relaxation began in space group P4/mmm with 20 atoms in the primitive cell, and didn't keep that symmetry.", "Another structure of this formula, one built by analogy with a form of Sr₂MnMoO₆, in space group I4/m, lies 8 meV per atom below the crystal.", "The lowest calculated mixture of competing phases rests on the fitted energy of Mo, with which that metal's compounds are usually off by 0.1 eV for each of its atoms, and seldom by over 0.3. Alloys and other metal-rich compounds of Mo are left out in r²SCAN+U, and one of them might lower the mixture.", "The magnetic order is undecided, since the states that were compared may fill their orbitals differently."]}, "run_times": {"this_calculation": ["Our DFT code, r²SCAN single point (40 atoms, 36 k-points, spin-polarised, light settings): 33 s on 16 vCPUs (AMD EPYC).", "Our DFT code, r²SCAN single point with exchange couplings, stopped by an error (40 atoms, 250 k-points, spin-polarised): 12 min on 32 vCPUs (AMD EPYC).", "Together these used 6.7 vCPU-hours."]}}